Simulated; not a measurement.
{"formula": "Fr2OsBrClF4", "space_group": "Fmm2", "property": "effective masses", "method": {"name": "r²SCAN without spin–orbit coupling or phonons, as the bare bands' conductivity masses, averaged over each edge's carriers at 300 K", "program": "The DFT code and BoltzTraP2 26.3.1"}, "notes": ["A carrier's mass is the harmonic mean over directions.", "The distance to the next band is the least at one k-point, among the states within 0.1 eV of the edge.", "Spin–orbit coupling on its heavy atoms can change the masses markedly.", "The moments are held in their order, which a real crystal may have lost at 300 K. Another order, even of nearly the same energy, can halve or double a heavy mass.", "Values are capped at 50 mₑ. A heavier mass is only rough, and the interpolation's noise can make it far too light.", "The remaining notes are on the crystal's structure and ground state.", "Nearly all the compounds of Fr from which the hull is built are copies of like elements' compounds, so a missing competing phase is likelier than usual.", "The magnetic orders were compared without spin–orbit coupling, which is strong on Os, and can change which is lowest.", "r²SCAN can choose the wrong magnetic order, or give one to a crystal that really has none."], "caution": "Some of these results are doubtful; see the notes after them.", "structure": {"cell": {"a": 9.924, "b": 10.704, "c": 8.615}, "sites": [["Fr", "8b", 0.25, 0.25, 0], ["Os", "4a", 0, 0, 0.2403], ["Br", "4a", 0, 0, 0.9504], ["Cl", "4a", 0, 0, 0.513], ["F", "8c", 0, 0.1854, 0.2418], ["F", "8d", 0.1929, 0, 0.2407]], "relaxed_in": "r²SCAN", "starting_structure": "a guess, made by putting other elements into another crystal's structure, with its cell estimated from like compounds, by learned potentials and a fit to DFT's volumes"}, "values": {"electron_mass_mₑ": 26, "electron_masses_by_direction_mₑ": {"along c": 12, "along a": 48, "along b": "over 50"}, "electron_density_of_states_mass_mₑ": 15, "effective_density_of_conduction_states_at_300_K_per_cm3": 1.4e+21, "distance_to_the_next_conduction_band_of_its_spin_eV": 0.34, "hole_mass_mₑ": 13, "hole_masses_by_direction_mₑ": {"along c": 9.3, "along b": 13, "along a": 19}, "hole_density_of_states_mass_mₑ": 7.2, "effective_density_of_valence_states_at_300_K_per_cm3": 4.8e+20, "distance_to_the_next_valence_band_of_its_spin_eV": 0.54}, "ground_state": {"method": "r²SCAN", "program": "dft", "energy_above_hull_meV_per_atom": 19, "magnetic_order": "antiferromagnetic"}, "notes_on_the_results": {"notes": ["Electrons: 11.9 mₑ along c, 47.9 along a and 88 along b, with a harmonic mean of 25.8. Their density-of-states mass, with all bands and valleys, is 14.7 mₑ. At the edge's own wavevector, the next band of its spin lies 0.44 eV higher. Among the states within 0.1 eV of the edge, that vertical distance falls to about 0.34 eV.", "The gap of these bands, 0.69 eV, is well under HSE06's, 2.03, so their edges may be other states than the real ones, or have other shapes.", "The magnetic cell is twice as large as the crystal's primitive cell. That folds the bands, so the next band can be the same one, brought from another wavevector.", "The remaining notes are on the crystal's structure and ground state.", "The crystal's relaxation began in space group I4mm with 9 atoms in the primitive cell, and didn't keep that symmetry.", "Without a U, the gap in r²SCAN of a compound with moments on an open d shell can be several times too narrow.", "By the formula's charges, its Os has four 5d electrons, and in an octahedron spin–orbit coupling usually leaves such an ion with no moment (J = 0). So the real crystal may well have no moments on Os, and no order of them. In our tests K₂OsBr₆ and Ba₂YIrO₆ kept their moments even with the coupling, though both are really non-magnetic (Warzanowski et al., doi:10.1103/PhysRevB.108.125120, 2023; and Hammerath et al., arXiv:1707.06027, 2017)."], "on_the_method": {"known_error": "We have no test on magnets or on bands as narrow as its electrons' and holes', whose masses depend strongly on the functional, and whose real carriers often hop as small polarons."}}, "run_times": {"this_property": ["r²SCAN single point with band energies, 5 runs (18 atoms, 96 k-points, spin-polarised): from 49 s (bands at 1 k-point) to 6.4 min (bands at 320 k-points) on 16 vCPUs (Intel Xeon), summing to 15 min.", "BoltzTraP2, band interpolation and Boltzmann transport (18 atoms, 6 bands, 58 irreducible k-points): 3 s on 4 vCPUs (Intel Xeon).", "Together these used 4.0 vCPU-hours."]}}